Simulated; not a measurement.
{"formula": "Y3Rh2Sn", "space_group": "P4/mmm", "property": "Bader charges", "method": {"name": "r²SCAN, with Bader's analysis of the density", "program": "our DFT code", "known_error": "In our tests on over 100 crystals, our DFT code's and VASP's mean charges of an element differed by 0.01 e in the median, and by about 0.3 e at most, in perchlorates, where our DFT code's match a calculation with all the electrons."}, "notes": ["Sites are numbered by element in the order of the structure's list, and are given only where an element's atoms differ by 0.05 e or more.", "A Bader charge is not an oxidation state: in a salt it's usually smaller, and in an alloy it also counts how the atoms share the space.", "Our own script averages the atoms' charges, and gives any maximum of the density on a bond between two like atoms of a non-metal or metalloid to those atoms.", "Electrons between the atoms, as in an electride, count as an atom's unless the density has a maximum there.", "The values leave out spin–orbit coupling."], "values": {"mean_charges_e": {"Y": 1.57, "Rh": -1.74, "Sn": -1.23}, "charges_of_unlike_sites_e": {"Y1": 1.62, "Y2": 1.55}, "mean_basin_volumes_Å3": {"Y": 15.6, "Rh": 26.4, "Sn": 33.5}}, "structure": {"cell": {"a": 3.406, "c": 11.471}, "sites": [["Y", "1a", 0, 0, 0], ["Y", "2g", 0, 0, 0.3008], ["Rh", "2h", 0.5, 0.5, 0.1534], ["Sn", "1d", 0.5, 0.5, 0.5]], "relaxed_in": "r²SCAN", "starting_structure": "a calculated one from the Alexandria database"}, "ground_state": {"method": "r²SCAN", "program": "our DFT code", "energy_above_hull_meV_per_atom": 73, "magnetic_order": "none"}, "run_times": {"this_property": ["Our DFT code, r²SCAN single point with Bader charges (6 atoms, 600 k-points): 14 s on 4 vCPUs (AMD EPYC)."]}}